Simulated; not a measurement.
{"formula": "GaN", "space_group": "P6_3mc", "property": "relaxed structure and ground state", "method": {"name": "PBE", "program": "dft", "in_general": "The crystal is relaxed with density functional theory in a plane-wave PAW code, using PBE, a GGA functional, with spin. DFT starts from a learned potential's guess (PET-MAD or PET-OMat) where that lies near the starting structure, and from the starting structure too where the guess goes far. A few collinear magnetic orders are tried wherever a moment survives, and the relaxation keeps the starting symmetry unless such an order lowers it. All this is at 0 K, for perfectly ordered crystals, without zero-point energy, spin–orbit coupling, a Hubbard U or long-range dispersion forces."}, "values": {"volume_Å3_per_atom": 11.76, "density_g_per_cm3": 5.91, "formation_energy_eV_per_atom": -0.443, "band_gap_eV": 1.71, "least_direct_gap_eV": 1.71, "magnetic_order": "none"}, "structure": {"cell": {"a": 3.218, "c": 5.243}, "sites": [["Ga", "2b", "1/3", "2/3", 0], ["N", "2b", "1/3", "2/3", 0.3767]], "relaxed_in": "PBE", "starting_structure": "a calculated one from the Materials Project", "before_relaxation": {"space_group": "P6_3mc", "cell": {"a": 3.189, "c": 5.192}, "sites": [["Ga", "2b", "1/3", "2/3", 0], ["N", "2b", "1/3", "2/3", 0.3768]]}}, "notes_on_the_results": {"notes": ["Relaxed GaN: space group P6_3mc, 4 atoms in the primitive cell, 11.76 Å³ per atom, 5.91 g/cm³", "Neighbours: Ga has 4 N (3 at 1.97 and 1 at 1.98 Å) [GaN₄ tetrahedron]. N has 4 Ga (3 at 1.97 and 1 at 1.98 Å). The shortest Ga–Ga distance is 3.21 Å.", "Formation energy: −0.443 eV per atom, from α-Ga (space group Cmce) and N₂ molecules.", "Magnetism: no moments survive from a start with parallel spins.", "Band gap (PBE): 1.71 eV, direct, at Γ."]}, "run_times": {"this_calculation": ["PBE single point, 2 runs (4 atoms): 2 s (245 k-points, spin-polarised) and 2 s (1,008 k-points) on 4 vCPUs (Intel Xeon).", "PBE relaxation (4 atoms, 245 k-points, 8 steps): 5 s on 4 vCPUs (Intel Xeon).", "PBE single point with band energies, 2 runs (4 atoms, 245 k-points): 1 s (bands at 3 k-points) and 3 s (bands at 125 k-points) on 4 vCPUs (Intel Xeon).", "Together these used 52 vCPU-seconds."]}}